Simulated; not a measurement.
{"formula": "Sr3Ag6Sb5", "space_group": "Pmmn", "property": "Mössbauer parameters", "of": {"nucleus": "121Sb"}, "method": {"name": "r²SCAN+rVV10", "program": "dft", "known_error": "In our tests its isomer shifts missed 16 measured ones by 0.5 mm/s on average, and its quadrupole couplings missed 83 measured ones of various elements, three of them Sb's, by 10% in the median."}, "notes": ["The parameters are for atoms at rest. Velocities are for the γ ray of 37.13 keV. The coupling is eQVzz, for the ground level's tabulated quadrupole moment Q of −543 mb (Stone, IAEA, INDC(NDS)-0833, 2021). A site's number counts its element's sites in the structure's order.", "The isomer shift is against InSb, from the density at the nucleus by a straight line that is fitted to the measured shifts of 16 sites. In our tests that line put InSb itself at +0.47 mm/s, and not at zero. How well it ranks similar crystals hasn't been tested.", "Spin–orbit coupling is left out, which can move the gradients at and beside Sb. In our tests it moved some heavy elements' by next to nothing, and Bi's in Bi₂Se₃ by over half."], "caution": "Some of these results are doubtful; see the notes after them.", "structure": {"origin_choice": 2, "cell": {"a": 4.547, "b": 13.702, "c": 11.287}, "sites": [["Sr", "2a", 0.25, 0.25, 0.2438], ["Sr", "4e", 0.25, 0.5782, 0.2486], ["Ag", "2b", 0.25, 0.75, 0.0122], ["Ag", "2b", 0.25, 0.75, 0.4848], ["Ag", "4e", 0.25, 0.0924, 0.9928], ["Ag", "4e", 0.25, 0.5747, 0.6185], ["Sb", "2a", 0.25, 0.25, 0.8325], ["Sb", "4e", 0.25, 0.1185, 0.5196], ["Sb", "4e", 0.25, 0.585, 0.8595]], "relaxed_in": "r²SCAN+rVV10", "starting_structure": "a calculated one from the Alexandria database"}, "values": {"sites": {"Sb1": {"isomer_shift_mm_per_s": 0.09, "quadrupole_coupling_mm_per_s": -2.77, "Vzz_1e21_V_per_m2": 6.31, "asymmetry": 0.27, "Vzz_axis": "along c"}, "Sb2": {"isomer_shift_mm_per_s": -0.41, "quadrupole_coupling_mm_per_s": 10.26, "Vzz_1e21_V_per_m2": -23.4, "asymmetry": 0.68, "Vzz_axis": "at 59° to its shortest bond (to Ag)"}, "Sb3": {"isomer_shift_mm_per_s": 1.17, "quadrupole_coupling_mm_per_s": -3.63, "Vzz_1e21_V_per_m2": 8.28, "asymmetry": 0.01, "Vzz_axis": "towards a neighbouring Ag"}}, "mean_isomer_shift_mm_per_s": 0.32}, "ground_state": {"method": "r²SCAN+rVV10", "program": "dft", "energy_above_hull_meV_per_atom": 31, "magnetic_order": "none"}, "notes_on_the_results": {"notes": ["At Sb1, a coarser mesh of k-points changes the quadrupole coupling by 0.20 mm/s.", "By Löwdin's projections, Sb1's valence shell holds 1.60 s and 3.90 p electrons, of which the p orbital along the axis of Vzz holds 1.28 electrons, and the two across it 1.31 each on average; Sb2's valence shell holds 1.68 s and 3.82 p electrons, of which the p orbital along the axis of Vzz holds 1.41 electrons, and the two across it 1.20 each on average; Sb3's valence shell holds 1.57 s and 4.02 p electrons, of which the p orbital along the axis of Vzz holds 1.30 electrons, and the two across it 1.36 each on average. These counts move charge from anions to cations, so they compare only between sites with like neighbours, and to about 0.03 electron. In our tests such counts followed large changes of a gradient, but not always those of about 10%. In a few test crystals an s electron was worth about −19 mm/s of shift, and a p electron +1."]}, "run_times": {"this_property": ["r²SCAN+rVV10 single point with electric field gradients, 2 runs (28 atoms): 16 s (84 k-points) and 2.1 min (162 k-points) on 16 vCPUs.", "r²SCAN+rVV10 single point (28 atoms, 144 k-points): 36 s on 16 vCPUs (AMD EPYC).", "Together these used 48 vCPU-minutes."]}}